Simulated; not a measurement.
{"material": "amorphous Si₉₀Al₁₀ oxide", "nominal_atomic_percent": {"Al": 3.39, "O": 66.1, "Si": 30.51}, "how_its_cells_were_made": "The learned potential PET-MAD-S 1.6 cooled 6 melts of about 100 atoms (starting temperature 3900 to 4500 K) at 85 to 99 K/ps, with its pressure corrected to DFT's, to 45% of their starting temperature, and then to 300 K in a few ps. VASP, in r²SCAN+rVV10 without spin, then relaxed each glass's atoms and volume at 0 K. Springs kept the hot anions from pairing. So fast a quench leaves more disorder than a real glass has, and the composition may really crystallise or unmix.", "cell": "Number 2 of 6. One cell's values scatter about the glass's.", "atoms_in_the_cell": {"Al": 2, "O": 65, "Si": 31}, "structure": {"method": "A learned potential's quench, last relaxed in r²SCAN+rVV10 by our DFT code.", "cubic_cell_side_angstrom": 11.168, "positions_angstrom": {"Al": [[6.01, 1.08, 9.86], [10.97, 6.77, 10.99]], "O": [[3.58, 7.46, 9.25], [5.85, 9.46, 1.13], [8.37, 6.59, 2.97], [4.94, 1.15, 0.11], [9.7, 6.23, 0.77], [6.74, 7.39, 7.57], [1.38, 4.18, 3.43], [6.95, 10.8, 10.24], [1.18, 7.33, 5.73], [0.79, 9.63, 0.99], [5.4, 3.4, 1.28], [5.6, 6.58, 5.22], [9.13, 0.24, 6.05], [8.38, 2.78, 5.55], [5.23, 5.36, 2.9], [0.42, 0.09, 5.34], [4.53, 1.63, 2.89], [3.19, 6.73, 3.99], [1.25, 7.14, 0.68], [3.43, 9.68, 7.71], [5.99, 4.03, 5.94], [2.91, 2.45, 1.02], [0.44, 3.24, 1.11], [4.4, 5.12, 7.8], [10.17, 6.75, 4.76], [8.1, 5.31, 5.27], [5.43, 9.06, 6.04], [4.26, 2.57, 7.01], [9.92, 4.38, 2.69], [1.18, 1.73, 10.21], [4.56, 9.72, 10.11], [8.79, 4.17, 8.48], [2.89, 9.13, 5.11], [1.94, 5.76, 8.22], [0.56, 3.44, 8.35], [5.32, 7.92, 3.05], [10.89, 8.29, 9.91], [3.28, 8.68, 1.5], [8.6, 6.6, 9.29], [5.28, 0.67, 8.27], [7.55, 4.81, 1.38], [10.94, 5.51, 9.65], [4.17, 0.51, 5.48], [8.27, 1.66, 7.91], [1.65, 2.42, 5.38], [10.72, 9.71, 7.4], [1.99, 9.6, 9.81], [3.6, 7.31, 6.73], [10.27, 6.22, 7.29], [2.27, 0.57, 3.61], [3.3, 4.44, 5.46], [9.83, 2.28, 9.82], [0.65, 4.8, 5.8], [6.52, 1.09, 6.01], [8.56, 9.07, 8.63], [1.98, 4.23, 10.43], [7.06, 2.53, 9.94], [10.62, 10.59, 9.9], [11.12, 1.06, 7.77], [7.82, 7.94, 5.23], [11.14, 2.0, 3.42], [1.26, 8.24, 3.18], [6.65, 8.15, 10.15], [6.95, 3.55, 3.54], [4.45, 10.3, 3.23]], "Si": [[1.7, 8.37, 1.63], [2.11, 7.84, 4.51], [8.93, 5.47, 1.93], [4.81, 6.6, 3.79], [0.1, 3.46, 2.68], [4.7, 9.12, 2.19], [10.63, 0.0, 6.63], [1.17, 4.69, 9.13], [10.08, 9.43, 8.85], [1.67, 2.86, 0.14], [8.05, 1.41, 6.35], [3.85, 8.89, 6.39], [6.41, 7.76, 6.01], [5.05, 1.15, 6.76], [7.33, 3.91, 5.06], [11.16, 6.25, 5.92], [9.57, 5.55, 8.59], [8.41, 2.69, 9.13], [1.8, 3.98, 5.01], [6.28, 4.29, 2.26], [1.05, 1.25, 4.42], [0.06, 2.02, 9.04], [6.06, 9.58, 10.71], [4.48, 2.08, 1.3], [3.43, 6.39, 8.03], [3.42, 9.1, 9.23], [4.5, 4.07, 6.53], [7.57, 7.8, 8.9], [8.59, 6.67, 4.55], [0.61, 9.66, 10.58], [3.88, 0.48, 3.86]]}}, "density": {"method": "The volume that VASP's r²SCAN+rVV10 gave after the learned potential's quench.", "known_error": "It was 4% from the measured density (root mean square) in 45 oxide glasses and dense films.", "g_per_cm3": 2.34}, "thermal_conductivity": {"method": "Calculated by the harmonic theory of Allen and Feldman, in r²SCAN+rVV10 without spin, by our plane-wave PAW DFT code. That relaxed the cell's atoms again at its volume, to 0.003 eV/Å, and found its force constants by perturbation theory, at 500 eV and Γ. They were interpolated to 4×4×4 wavevectors, with the long-ranged forces of the Born charges. A mode's diffusivity sums its couplings to the others by the heat flux, and we gave that sum's delta function a Gaussian's standard deviation of 1.5 meV, which is four spacings of the lower half of the modes. The modes have Bose–Einstein statistics, and the structure is frozen at every temperature. Anharmonicity, the long free paths of sound waves, any electrons' heat and a film's interfaces are left out.", "known_error": "It usually reads low, and it failed its check on films. For about 55 bulk oxide glasses at room temperature, it gave a median 0.8 of the measured value, and 0.65 to 1.1 for eight in ten. About a quarter of those were measured as diffusivities, which we multiplied by our own heat capacities. For 19 oxide and nitride films the median was 0.8 too, but that range was 0.5 to 1.6, and it predicted the changes between one laboratory's films no better than assuming none. In–Zn and In–Ga–Zn oxides read 0.45 to 0.75, and no oxide of Hf or Zr could be checked. Other temperatures are nearly unchecked, and the cold values can be much lower still, as Si₃N₄'s was at 100 K.", "at_300_k_w_per_m_k": 0.938, "along_x_y_and_z_at_300_k_w_per_m_k": [1.1, 0.727, 0.987], "by_temperature_w_per_m_k": {"100 K": 0.446, "150 K": 0.634, "200 K": 0.766, "250 K": 0.864, "300 K": 0.938, "400 K": 1.04, "500 K": 1.11, "600 K": 1.15}}, "dielectric_response": {"method": "Perturbation theory in r²SCAN+rVV10 by our DFT code, on a shifted 2×2×2 mesh, with the ions' part from the harmonic modes at Γ. One soft mode can dominate that part in a cell.", "known_error": "These weren't themselves checked against measurements. In 356 oxide cells both constants were a median 2% above those of a method in VASP, whose static constant erred by about 25% against measured oxides. That one was 1.6 to 1.8 times too high for five of nine films with much La or Zr, and only 0.4 to 0.6 of the four highest measured constants, those of Nb₂O₅, SrTa₂O₆, LaLuO₃ and a bismuth borate.", "electronic_dielectric_constant": 2.22, "static_dielectric_constant": 4.03, "mean_born_charges_e": {"Al": 2.75, "O": -1.61, "Si": 3.2}}, "run_times": ["r²SCAN+rVV10 relaxation, perturbation theory with a field and Allen–Feldman sums in our DFT code (98 atoms): 344 s on 16 vCPUs (AMD EPYC)."]}